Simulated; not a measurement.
{"formula": "LiPdF3", "space_group": "Immm", "property": "band gap", "method": {"name": "HSE06, without phonons or spin–orbit coupling, but for the values that name the coupling", "program": "dft", "known_error": "We have no test on such crystals, and in our tests on nine compounds of Pd, Pt or Ir without moments, none an oxide, fluoride or chloride, HSE06 missed the measured gap by 0.3 eV on average, either way."}, "notes": ["Coordinates of k are in the reciprocal axes of the conventional cell."], "structure": {"cell": {"a": 2.957, "b": 8.364, "c": 9.967}, "sites": [["Li", "4i", 0, 0, 0.328], ["Pd", "4g", 0, 0.1826, 0], ["F", "4i", 0, 0, 0.1347], ["F", "8l", 0, 0.3488, 0.1364]], "relaxed_in": "r²SCAN", "starting_structure": "a calculated one from the Alexandria database"}, "values": {"band_gap_eV": 1.98, "gap_type": "indirect", "valence_top_at": "zone-boundary point k = (0.5, 0, 0.5)", "conduction_bottom_at": "Γ", "least_direct_gap_eV": 2.27, "least_direct_gap_at": "zone-boundary point k = (0.5, 0, 0.5)", "band_gap_with_spin_orbit_eV": 1.98}, "ground_state": {"method": "r²SCAN", "program": "dft", "energy_above_hull_meV_per_atom": 66, "band_gap_eV": 0.17, "magnetic_order": "none"}, "notes_on_the_results": {"notes": ["Spin–orbit coupling doesn't change the gap in r²SCAN on this structure, and so is taken not to change HSE06's.", "The remaining notes are on the crystal's structure and ground state.", "The crystal's relaxation began in space group C2/m with 10 atoms in the primitive cell, and ended within 0.03 Å of the higher symmetry of space group Immm.", "Another structure of this formula, one built by analogy in space group R-3, lies 35 meV per atom below the crystal."]}, "run_times": {"this_property": ["HSE06 single point with band energies (10 atoms, 135 k-points, bands at 10 k-points): 37 s on 16 vCPUs (Intel Xeon).", "r²SCAN+SOC single point with band energies (10 atoms, 135 k-points, with a search for the band edges over many further k-points): 11 s on 16 vCPUs (AMD EPYC).", "Together these used 13 vCPU-minutes.", "Of these, the runs added for a study of the band edges with spin–orbit coupling (methods run: r²SCAN+SOC) used 2.9 vCPU-minutes.", "A calculation may also rest on runs that weren't added for it."]}}